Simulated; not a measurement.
{"formula": "La2PdPtCu", "space_group": "P2_1/m", "property": "plasma frequency and Fermi velocity", "method": {"name": "r²SCAN", "program": "The DFT code and BoltzTraP2 26.3.1", "known_error": "In our tests on 28 metals, its plasma frequencies missed the measured ones by 13% in the median and were mostly too high, most of all in the magnets Fe and FeSn, at 1.7 and 2.6 times the measured."}, "notes": ["BoltzTraP2 interpolated the bands from 1808 irreducible k-points. The sums over the Fermi surface are at 300 K, without spin–orbit coupling. The plasma frequency is Drude's, unscreened. All electrons are taken to have one mean free path λ, which isn't calculated. Correlations that make electrons heavier are left out."], "values": {"plasma_frequency_eV": 2.83, "rms_fermi_velocity_1e5_m_per_s": 3.52, "resistivity_times_mean_free_path_1e-16_ohm_m2": 23.2, "lowest_plasma_frequency_eV": 2.61, "highest_plasma_frequency_eV": 3.12, "resistivity_times_mean_free_path_along_best_axis_1e-16_ohm_m2": 19.3, "resistivity_times_mean_free_path_along_worst_axis_1e-16_ohm_m2": 26.7}, "structure": {"cell": {"a": 7.307, "b": 4.296, "c": 7.89, "beta": 112.35}, "sites": [["La", "2e", 0.0386, 0.25, 0.1976], ["La", "2e", 0.6124, 0.25, 0.3462], ["Pd", "2e", 0.0938, 0.25, 0.6111], ["Pt", "2e", 0.6799, 0.25, 0.8354], ["Cu", "2e", 0.3682, 0.25, 0.9471]], "relaxed_in": "r²SCAN", "starting_structure": "a calculated one from the Alexandria database"}, "ground_state": {"method": "r²SCAN", "program": "dft", "energy_above_hull_meV_per_atom": 92, "magnetic_order": "none"}, "notes_on_the_results": {"notes": ["The plasma frequency is 3.12 eV along b, 2.75 at 4° from a and 2.61 at 4° from the normal to the ab plane, with a root mean square of 2.83. On their own k-mesh, these sums have 0.57 states per eV and atom at the Fermi level.", "The resistivity times λ is 19.3 × 10⁻¹⁶ Ω m² along b, 24.9 at 6° from [101] and 26.7 along [10−1], with a harmonic mean of 23.2."]}, "run_times": {"this_property": ["r²SCAN single point with band energies, 8 runs (10 atoms, 200 k-points): from 15 s (bands at 320 k-points) to 74 s (bands at 904 k-points) on 16 vCPUs, summing to 4.7 min.", "BoltzTraP2, band interpolation and Boltzmann transport, 4 runs (10 atoms, 5 bands): from 2 s (99 irreducible k-points) to 12 s (1,808 irreducible k-points) on 4 vCPUs (AMD EPYC), summing to 20 s.", "Together these used 76 vCPU-minutes."]}}